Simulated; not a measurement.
{"formula": "K2NaAcCl6", "space_group": "P2_1/c", "property": "Bader charges", "method": {"name": "r²SCAN+rVV10, with Bader's analysis of the density", "program": "our DFT code", "known_error": "In our tests on over 100 crystals, our DFT code's and VASP's mean charges of an element differed by 0.01 e in the median, and by about 0.3 e at most, in perchlorates, where our DFT code's match a calculation with all the electrons."}, "notes": ["A Bader charge is not an oxidation state: in a salt it's usually smaller, and in an alloy it also counts how the atoms share the space.", "Our own script averages the atoms' charges, and gives any maximum of the density on a bond between two like atoms of a non-metal or metalloid to those atoms.", "The values leave out spin–orbit coupling.", "The remaining notes are on the crystal's structure and ground state.", "The gap of a halide in r²SCAN+rVV10 is typically 25 to 35% too narrow, by our tests."], "values": {"mean_charges_e": {"K": 0.87, "Na": 0.89, "Ac": 2.25, "Cl": -0.81}, "mean_basin_volumes_Å3": {"K": 21.7, "Na": 9.2, "Ac": 24.2, "Cl": 37.1}}, "structure": {"cell": {"a": 7.287, "b": 7.798, "c": 12.586, "beta": 122.96}, "sites": [["K", "4e", 0.2108, 0.0822, 0.7437], ["Na", "2a", 0, 0, 0], ["Ac", "2d", 0.5, 0, 0.5], ["Cl", "4e", 0.1201, 0.1955, 0.4382], ["Cl", "4e", 0.2425, 0.6928, 0.4336], ["Cl", "4e", 0.373, 0.0468, 0.2424]], "relaxed_in": "r²SCAN+rVV10", "starting_structure": "a calculated one from the Alexandria database"}, "ground_state": {"method": "r²SCAN+rVV10", "program": "our DFT code", "energy_above_hull_meV_per_atom": 71, "magnetic_order": "none"}, "run_times": {"this_property": ["Our DFT code, r²SCAN+rVV10 single point with Bader charges (20 atoms, 72 k-points): 40 s on 16 vCPUs (Intel Xeon)."]}}